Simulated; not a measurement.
{"formula": "Ti3MoN4", "space_group": "Pm-3m", "property": "core-level shift in X-ray photoemission", "of": {"line": "Mo 3d", "reference": "molybdenum, in space group 229"}, "method": {"name": "r²SCAN without spin–orbit coupling, with a core electron lifted to the Fermi level on one atom in a supercell of 64 atoms, and the valence electrons relaxed (ΔSCF). Our own script subtracts the reference crystal's result", "program": "VASP 6.6.1", "known_error": "In our tests on 43 lines of metals it missed the measured shifts by 0.3 eV on average, and Pd's and Pt's in intermetallics were about 0.6 too high."}, "notes": ["A positive shift is a higher binding energy than the reference's. The initial-state part is from the level's depth in the ground state, and the screening part is positive where the hole is screened less well than in the reference. Satellites, vibrations and surfaces are left out.", "The level's depth is from the crystal's own cell, and the screening part from two runs of the supercell with the same settings, with the hole and without. There the hole's atom is a species of its own, and the others may have softer PAW files.", "The reference was calculated at its measured structure."], "values": {"binding_energy_from_the_fermi_level_eV": 228.44, "binding_energy_shift_eV": 0.54, "initial_state_part_eV": 1.08, "screening_part_eV": -0.54, "counted_from": "the Fermi level", "reference_counted_from": "the Fermi level"}, "structure": {"cell": {"a": 4.254}, "sites": [["Ti", "3c", 0, 0.5, 0.5], ["Mo", "1a", 0, 0, 0], ["N", "1b", 0.5, 0.5, 0.5], ["N", "3d", 0.5, 0, 0]], "relaxed_in": "r²SCAN", "starting_structure": "an ordered model of a disordered alloy, made by putting other elements into a structure from the Materials Project or the Crystallography Open Database and relaxing it with the learned potential PET-OMat"}, "ground_state": {"method": "r²SCAN", "program": "our DFT code", "energy_above_hull_meV_per_atom": 95, "magnetic_order": "none"}, "run_times": {"this_property": ["VASP, r²SCAN ground state with its core levels, 2 runs: 26 s (1 atom, 24×24×24 k-mesh) and 39 s (8 atoms, 1,024 k-points) on 16 vCPUs.", "VASP, r²SCAN ΔSCF core-level binding energy from a ground state and a core-hole run, 2 runs: 4.3 min (27 atoms, 4×4×4 k-mesh) and 6.6 min (64 atoms, 54 k-points) on 16 vCPUs (AMD EPYC).", "Together these used 3.2 vCPU-hours.", "Its runs, timed or not, include those on its reference."]}}